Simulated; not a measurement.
{"reaction": "[Mn(HO₂)(H₂O)₅]⁺ + HO₂⁻ ⇌ [Mn(HO₂)₂(H₂O)₄] + H₂O", "what": "Binding of HO₂⁻, to give Mn(II) with 2 × peroxide, at a net charge of 0", "ligand": {"name": "peroxide", "as_a_neutral_molecule": "H₂O₂", "SMILES_without_its_movable_protons,_and_with_its_donors_numbered": "[O-:1][O-:2]"}, "about": "An equilibrium in water at 25 °C and infinite dilution, of the sort that decides what wet etches, cleans and polishes dissolve and keep in solution. A complex here has one central atom, and is given in its lowest form found, with whatever number of bound waters that has. Ions and ligands are crossed to fill series, so many of these species would really precipitate, polymerise or react further, or form too slowly to be seen, and none of that is considered.", "series": ["Binding of HO₂⁻, to give M(II) with 2 × peroxide, at a net charge of 0", "Binding of L, with a charge of −1, to give Mn(II) with 2 × L, at a net charge of 0", "Binding of HO₂⁻, to give Mn(II) with n × peroxide, at a net charge of +2 − n"], "method": {"solvent": "There are two models of the water, both inside a continuum. The fuller one gives each solute 12 explicit outer waters, beyond any that are bound to its centre. The other has no outer waters. The continuum has no hydrogen bonds, and hydrates small or highly charged ions too weakly, so without outer waters a reaction that neutralises charge is often too favourable by many powers of ten.", "structures": "The learned potential OrbMol-v2, with a cheap continuum and corrections from DFT, searched the number of bound waters, the donors, the protons' places, the shape and the conformation. The lowest forms were then relaxed in B3LYP-D4 by PySCF, in C-PCM water with SMD's radii, with def2-SVP on H to F, def2-TZVP on heavier atoms (less the main groups' f functions), and diffuse functions on N, chalcogens and halogens. They were ranked by their free energy in ωB97M-V, the main method, less 8 kJ/mol for each bound water, which is our estimate of its gain from outer waters. The lowest was given outer waters, as were any close second and any likely form with one or two more bound waters, which may last only among outer ones. The lowest of those was then taken, by that method and the potential's vibrations, or by DFT's own where those were in doubt. It's used in every method. The model with no outer waters uses the form from which that cluster was begun, which needn't be its own lowest. Except under its clusters, a species is described below as it is with no outer waters.", "outer_waters": "The learned potential searched about 250 arrangements of the outer waters on that form, and B3LYP-D4 relaxed the whole of the likeliest cluster in which the solute keeps its protons and ligands. Its vibrations are from one-sided differences of DFT's forces, less the potential's estimate of their anharmonic error. A solute X has the chemical potential of X(H₂O)₁₂, less that of (H₂O)₁₂ at a twelfth of the liquid's concentration. One minimum so stands for the liquid's many arrangements. Bound waters may come off as it relaxes, which leaves more than 12 outer ones, and those further ones are subtracted at water's own chemical potential. The solute's conformation isn't searched again among the waters, so it may keep an inner hydrogen bond that they would really open. A free ligand, or an ion with only water's ligands, usually has the mean of two or three independent searches. Any CCSD(T) value with outer waters is ωB97M-V's, plus what CCSD(T) changes in the reaction without them, in which each proton is for this counted as H₃O⁺ less H₂O. There is none if a species has another form among the waters.", "free_energies": "All methods share the terms for nuclear motion: a rigid rotor with B3LYP-D4's unscaled harmonic vibrations, from differences of its forces, with Grimme's free-rotor entropy for modes under about 100 cm⁻¹. Small imaginary wavenumbers, which waters' nearly free turns often give, count as real. The terms include the spin's multiplicity and the symmetry number, which for a complex and its clusters is that of its donors on the nearest ideal polyhedron, halved if it's chiral and its ligand isn't. A linear complex has the whole molecule's, if that is larger. Other forms, conformers and orbital degeneracy aren't counted. Solutes are at 1 mol/L, and water is the pure liquid.", "energies": "Final energies are single points by PySCF, in the def2-TZVPD basis with density fitting, in SMD's continuum of water at 25 °C, with SMD18's radii for Br and I and at least 2 Å for each metal. Elements past Kr have def2's scalar-relativistic core potentials, and there is no other relativity, no spin–orbit coupling and no counterpoise correction. The second continuum is C-PCM, with 1.2 times the van der Waals radii (1.32 Å for H, and at least 2.4 Å for metals) and no surface tensions. The values in a vacuum are on the same structures. There most ions with two or more negative charges don't bind their last electrons, which only the basis holds in. Open shells are unrestricted. Several fillings of the centre's open shell were tried where its levels lie close.", "water": "With outer waters, a water molecule's chemical potential is the step from (H₂O)₁₂ to (H₂O)₁₃, by the means of about 16 searches of each. Without them, it's that of one molecule in the continuum, at 55.34 mol/L.", "properties": "Charges, spins and Wiberg's bond orders are of ωB97M-V's orbitals in SMD, in intrinsic atomic orbitals that are built on the free atoms' Hartree–Fock orbitals. The frontier levels are that calculation's too, where the lowest empty one is often a diffuse state, and the dipole is about the centre of mass.", "tests": "Of 464 species that were searched again with twice the starts, 13 came out over 14 kJ/mol lower with outer waters, which is 2.5 powers of ten in a constant, and 13 as much higher. The largest fall was 25 kJ/mol. Of 925 searches of outer waters on ions that had several, 1 ended over 25 kJ/mol above their middle one, or the lower of two. Such a stray is left out, but wouldn't be noticed in a complex with a ligand, which nearly always has only one. In 189 reactions with no outer waters, ωB97M-V/def2-QZVPPD was 2.9 kJ/mol from the main method on average (4.2% of their free energies' mean size). In 189 reactions with no outer waters, ωB97M-V by Psi4 was 0.9 kJ/mol from the main method on average (1.3% of their free energies' mean size).", "runs": "The runs below include those on rival forms, whose warnings needn't apply to the forms that are used."}, "results": [{"model": "with 12 outer waters", "equation": "[Mn(HO₂)(H₂O)₅]⁺ + HO₂⁻ ⇌ [Mn(HO₂)₂(H₂O)₄] + H₂O", "known_error": "Against 553 binding constants that were measured, or follow from measured constants, ωB97M-V's values with 12 outer waters were 2.5 powers of ten off on average (50% of their mean size), with a mean error of +1.8. The other methods' average misses were: PBE0-D3(BJ) 3.3, r²SCAN-D4 2.9, CCSD(T) 2.5 (on 131). Between like-charged cases that differ only in the ion or the ligand, the 2741 changes were off by 67% of their measured mean size, and 92% of the 1754 of a power of ten or more had the right sign. Within one oxidation state, the 2708 changes were off by 67% of their measured mean size, and 92% of the 1736 of a power of ten or more had the right sign. The check of ωB97M-V, whose marks were 2 powers of ten, 50% and 85%, was missed. For the 172 with a ligand that we class, like this one, as binding by two donors, the mean error was +2.3, with a standard deviation of 1.8. For the 47 with this case's charges, the mean error was +0.0, with a standard deviation of 2.1. For the 22 with this ion, the mean error was +1.9, with a standard deviation of 3.3. Too few have this ligand to give an error for those.", "scatter": "Independent searches of one solute's outer waters scatter by about 6 kJ/mol, which here is a standard deviation of about 1.5 in the value.", "log₁₀ K of binding": {"ωB97M-V": 0.1, "PBE0-D3(BJ)": 0.3, "r²SCAN-D4": -0.1}, "agreement": "The 3 methods differ in sign, and span 0.4. They share the structures and the model of the water, whose errors aren't in that spread."}, {"model": "with no outer waters", "equation": "[Mn(HO₂)(H₂O)₅]⁺ + HO₂⁻ ⇌ [Mn(HO₂)₂(H₂O)₄] + H₂O", "known_error": "Against 553 binding constants that were measured, or follow from measured constants, ωB97M-V's values with no outer waters were 9.3 powers of ten off on average (185% of their mean size), with a mean error of +9.3. The other methods' average misses were: PBE0-D3(BJ) 10.0, r²SCAN-D4 10.1, LC-ωPBE-D3(BJ) 10.4, CCSD(T) 9.1 (on 188). Between like-charged cases that differ only in the ion or the ligand, the 2741 changes were off by 121% of their measured mean size, and 93% of the 1754 of a power of ten or more had the right sign. Within one oxidation state, the 2708 changes were off by 120% of their measured mean size, and 93% of the 1736 of a power of ten or more had the right sign. The check of ωB97M-V, whose marks were 2 powers of ten, 50% and 85%, was missed. For the 172 with a ligand that we class, like this one, as binding by two donors, the mean error was +9.8, with a standard deviation of 4.6. For the 47 with this case's charges, the mean error was +7.4, with a standard deviation of 4.2. For the 22 with this ion, the mean error was +7.7, with a standard deviation of 5.3. Too few have this ligand to give an error for those.", "log₁₀ K of binding": {"ωB97M-V": 6.7, "PBE0-D3(BJ)": 6.7, "r²SCAN-D4": 8.2, "LC-ωPBE-D3(BJ)": 6.2}, "agreement": "The 4 methods agree in sign, and span 2.0, or 30% of ωB97M-V's value. They share the structures and the model of the water, whose errors aren't in that spread.", "in_another_continuum": {"ωB97M-V in C-PCM": 12.1}}], "free_energy's_parts_kJ_per_mol": {"ωB97M-V energy in a vacuum": -576.2, "ωB97M-V SMD solvation": 516.8, "B3LYP-D4 nuclear motion, with spin and symmetry": 21.2, "total with no outer waters": -38.3, "ωB97M-V change to the model with outer waters": 37.6, "total with 12 outer waters": -0.7}, "species": [{"species": "[Mn(HO₂)(H₂O)₅]⁺", "spin": "sextet", "spins_tried": ["sextet"], "ωB97M-V_⟨S²⟩": 8.752, "coordination_number": 6, "shape": "octahedral", "opposite_each_other": ["H₂O and H₂O", "H₂O and H₂O", "H₂O and O of HO₂"], "bonds_to_the_centre": [{"donor": "O of HO₂", "B3LYP-D4_lengths_Å": [2.076], "ωB97M-V_bond_orders": [0.27]}, {"donor": "H₂O", "B3LYP-D4_lengths_Å": [2.229, 2.25, 2.253, 2.254, 2.258], "ωB97M-V_bond_orders": [0.14, 0.13, 0.14, 0.14, 0.14]}], "ωB97M-V_charges_e": {"Mn": 1.45, "HO₂": -0.77, "H₂O, on average": 0.07}, "ωB97M-V_spin_on_the_centre": 4.79, "the_ligands'_movable_protons_are_on": {"O": 1}, "most_positive_proton": {"on": "O", "ωB97M-V_charge_e": 0.433, "B3LYP-D4_bond_length_Å": 0.971}, "ωB97M-V_levels_eV": {"highest filled": -8.532, "lowest empty": 0.442}, "ωB97M-V_dipole_D": 11.21, "ωB97M-V_SMD_solvation_energy_kJ_per_mol": -368.1, "B3LYP-D4_zero_point_energy_kJ_per_mol": 356.3, "symmetry_number": 4, "searched": {"relaxations by the learned potential": 396, "constitutions ranked by DFT": 37, "forms that DFT began to relax": 8}, "other_forms": [{"form": "[Mn(HO₂)(H₂O)₄]⁺", "spin": "sextet", "shape": "trigonal bipyramidal", "donors": {"O of HO₂": 1, "H₂O": 4}, "the_ligands'_movable_protons_are_on": {"O": 1}, "free_energy_above_it_with_no_outer_waters_kJ_per_mol": {"ωB97M-V": 7.6, "PBE0-D3(BJ)": 3.7, "r²SCAN-D4": 7.8, "LC-ωPBE-D3(BJ)": 2.2}}, {"form": "[Mn(H₂O₂)(OH)(H₂O)₃]⁺", "spin": "sextet", "shape": "trigonal bipyramidal", "donors": {"OH of H₂O₂": 1, "H₂O": 3, "OH": 1}, "the_ligands'_movable_protons_are_on": {"O": 1, "O, bound to the centre": 1}, "free_energy_above_it_with_no_outer_waters_kJ_per_mol": {"ωB97M-V": 18.2, "PBE0-D3(BJ)": 10.5, "r²SCAN-D4": 17.1, "LC-ωPBE-D3(BJ)": 9.3}}], "its_clusters_with_outer_waters": [{"hydrogen_bonds_given_to_the_outer_waters": 10, "hydrogen_bonds_taken_from_them": 6, "ωB97M-V_charge_on_them_e": 0.23, "B3LYP-D4_bonds_to_the_centre_Å": {"O of HO₂": [2.14], "H₂O": [2.204, 2.228, 2.243, 2.271, 2.273]}, "ωB97M-V_chemical_potential_less_that_with_no_outer_waters_kJ_per_mol": -25.8}]}, {"species": "HO₂⁻", "spin": "singlet", "the_ligands'_movable_protons_are_on": {"O": 1}, "most_positive_proton": {"on": "O", "ωB97M-V_charge_e": 0.394, "B3LYP-D4_bond_length_Å": 0.971}, "ωB97M-V_most_negative_donor's_charge_e": -0.85, "ωB97M-V_levels_eV": {"highest filled": -8.121, "lowest empty": 1.699}, "ωB97M-V_dipole_D": 3.72, "ωB97M-V_SMD_solvation_energy_kJ_per_mol": -365.7, "B3LYP-D4_zero_point_energy_kJ_per_mol": 34.9, "symmetry_number": 1, "searched": {"relaxations by the learned potential": 88, "constitutions ranked by DFT": 1, "forms that DFT began to relax": 3}, "its_clusters_with_outer_waters": [{"hydrogen_bonds_given_to_the_outer_waters": 1, "hydrogen_bonds_taken_from_them": 5, "ωB97M-V_charge_on_them_e": -0.4, "ωB97M-V_chemical_potential_less_that_with_no_outer_waters_kJ_per_mol": -34.4}, {"hydrogen_bonds_given_to_the_outer_waters": 1, "hydrogen_bonds_taken_from_them": 5, "ωB97M-V_charge_on_them_e": -0.4, "ωB97M-V_chemical_potential_less_that_with_no_outer_waters_kJ_per_mol": -32.3}, {"hydrogen_bonds_given_to_the_outer_waters": 1, "hydrogen_bonds_taken_from_them": 4, "ωB97M-V_charge_on_them_e": -0.36, "ωB97M-V_chemical_potential_less_that_with_no_outer_waters_kJ_per_mol": -36.6}]}, {"species": "[Mn(HO₂)₂(H₂O)₄]", "spin": "sextet", "spins_tried": ["sextet"], "ωB97M-V_⟨S²⟩": 8.753, "coordination_number": 6, "shape": "octahedral", "opposite_each_other": ["H₂O and H₂O", "H₂O and O of HO₂", "H₂O and O of HO₂"], "bonds_to_the_centre": [{"donor": "O of HO₂", "B3LYP-D4_lengths_Å": [2.086, 2.092], "ωB97M-V_bond_orders": [0.27, 0.26]}, {"donor": "H₂O", "B3LYP-D4_lengths_Å": [2.28, 2.283, 2.325, 2.326], "ωB97M-V_bond_orders": [0.13, 0.13, 0.12, 0.11]}], "ωB97M-V_charges_e": {"Mn": 1.42, "HO₂, on average": -0.78, "H₂O, on average": 0.03}, "ωB97M-V_spin_on_the_centre": 4.77, "the_ligands'_movable_protons_are_on": {"O": 2}, "most_positive_proton": {"on": "O", "ωB97M-V_charge_e": 0.428, "B3LYP-D4_bond_length_Å": 0.971}, "ωB97M-V_levels_eV": {"highest filled": -8.226, "lowest empty": 0.622}, "ωB97M-V_dipole_D": 11.96, "ωB97M-V_SMD_solvation_energy_kJ_per_mol": -186.2, "B3LYP-D4_zero_point_energy_kJ_per_mol": 337.7, "symmetry_number": 2, "searched": {"relaxations by the learned potential": 528, "constitutions ranked by DFT": 75, "forms that DFT began to relax": 19}, "other_forms": [{"form": "[Mn(HO₂)₂(H₂O)₃]", "spin": "sextet", "shape": "trigonal bipyramidal", "donors": {"O of HO₂": 2, "H₂O": 3}, "the_ligands'_movable_protons_are_on": {"O": 2}, "free_energy_above_it_with_no_outer_waters_kJ_per_mol": {"ωB97M-V": 0.7, "PBE0-D3(BJ)": -5.8, "r²SCAN-D4": -1.0, "LC-ωPBE-D3(BJ)": -6.4}}, {"form": "[Mn(HO₂)(H₂O₂)(OH)(H₂O)₂]", "spin": "sextet", "shape": "trigonal bipyramidal", "donors": {"O of HO₂": 1, "OH of H₂O₂": 1, "H₂O": 2, "OH": 1}, "the_ligands'_movable_protons_are_on": {"O": 2, "O, bound to the centre": 1}, "free_energy_above_it_with_no_outer_waters_kJ_per_mol": {"ωB97M-V": 7.8, "PBE0-D3(BJ)": -2.4, "r²SCAN-D4": 4.9, "LC-ωPBE-D3(BJ)": -3.5}}], "B3LYP-D4_harmonic_wavenumbers_cm⁻¹": "62i 26 48 68 78 86 92 109 114 137 151 175 177 190 198 214 230 242 252 259 267 301 344 355 363 372 394 437 445 480 533 717 803 882 886 1261 1267 1568 1570 1578 1585 3387 3516 3704 3742 3757 3758 3807 3811 3816 3836", "B3LYP-D4_atoms_Å": "Mn 0.000 0.000 0.000; O 0.057 -2.212 -1.874; O -0.495 -1.962 -0.531; O -1.666 0.701 1.040; O -1.566 2.127 1.390; O -0.727 0.532 -2.143; O 1.093 -0.541 1.926; O 0.762 2.151 0.082; O 2.022 -0.545 -1.013; H 0.059 -3.182 -1.929; H -2.290 2.526 0.878; H -0.604 -0.309 -2.621; H -0.187 1.178 -2.626; H 2.061 -0.585 1.863; H 0.912 0.036 2.685; H 0.000 2.466 0.628; H 1.552 2.290 0.626; H 1.637 -1.269 -1.557; H 2.363 0.102 -1.650", "its_clusters_with_outer_waters": [{"hydrogen_bonds_given_to_the_outer_waters": 8, "hydrogen_bonds_taken_from_them": 7, "ωB97M-V_charge_on_them_e": 0.01, "B3LYP-D4_bonds_to_the_centre_Å": {"O of HO₂": [2.098, 2.14], "H₂O": [2.292, 2.293, 2.294, 2.302]}, "ωB97M-V_chemical_potential_less_that_with_no_outer_waters_kJ_per_mol": -31.7}], "the_first_cluster's_B3LYP-D4_atoms_Å": "Mn 0.000 0.000 0.000; O 0.470 -2.692 -1.220; O -0.616 -1.902 -0.635; O -1.716 0.487 1.182; O -1.846 1.931 1.388; O -0.802 1.127 -1.827; O 1.218 -0.923 1.721; O 0.725 2.094 0.595; O 1.925 -0.409 -1.177; H 0.804 -3.177 -0.424; H -2.350 2.221 0.585; H -1.010 0.588 -2.637; H -0.177 1.836 -2.092; H 2.164 -0.702 1.544; H 1.046 -0.546 2.618; H -0.137 2.347 1.006; H 1.401 2.101 1.324; H 1.659 -1.327 -1.424; H 2.082 0.096 -2.016; O 0.798 0.335 4.124; H -0.189 0.196 4.092; H 1.108 -0.147 4.905; O 1.128 3.118 -1.882; H 1.070 2.917 -0.915; H 0.929 4.060 -1.986; O 3.684 -0.068 0.910; H 3.246 -0.185 0.037; H 4.436 -0.703 0.942; O -3.980 -0.134 -0.151; H -4.085 0.713 -0.618; H -3.154 0.026 0.386; O -2.846 -1.933 -1.997; H -1.971 -2.016 -1.500; H -3.354 -1.316 -1.422; O 5.810 -1.824 1.115; H 5.523 -2.749 1.179; H 6.407 -1.809 0.350; O -3.041 2.460 -1.024; H -3.060 3.365 -1.368; H -2.249 2.030 -1.434; O 2.359 1.162 -3.344; H 2.020 1.980 -2.912; H 3.305 1.318 -3.485; O 2.583 1.926 2.557; H 3.102 1.246 2.074; H 2.029 1.418 3.186; O 1.205 -3.630 1.247; H 2.117 -3.944 1.341; H 1.228 -2.686 1.538; O -1.792 -0.207 3.704; H -1.802 0.030 2.722; H -2.467 0.355 4.112; O -1.557 -0.469 -3.859; H -2.133 -1.021 -3.261; H -2.165 -0.037 -4.478"}], "run_times": ["a search by a learned potential (OrbMol-v2, with a cheap continuum), with single points by B3LYP-D4 in C-PCM water in PySCF, 4 runs (3 to 22 atoms): 18 to 297 s each on 8 vCPUs (AMD EPYC, Intel Xeon).", "relaxation of the likeliest forms by B3LYP-D4 in C-PCM water, in PySCF, 7 runs (16 to 22 atoms): 80 to 913 s each on 8 vCPUs (AMD EPYC, Intel Xeon).", "a search by a learned potential (OrbMol-v2, with a cheap continuum), with single points and forces by B3LYP-D4 in C-PCM water in PySCF, 4 runs (19 to 22 atoms): 282 to 728 s each on 8 vCPUs (AMD EPYC).", "relaxation of the likeliest forms by B3LYP-D4 in C-PCM water, in PySCF, 2 runs (3 atoms): 17 to 31 s each on 4 vCPUs (AMD EPYC).", "vibrations by B3LYP-D4 in C-PCM water, in PySCF, 2 runs (3 atoms): 5 to 7 s each on 4 vCPUs (AMD EPYC).", "def2-TZVPD single points in PySCF, in four functionals in SMD water, and in ωB97M-V also in C-PCM and a vacuum, 15 runs (3 to 19 atoms): 11 to 685 s each on 4 vCPUs (AMD EPYC, Intel Xeon).", "vibrations by B3LYP-D4 in C-PCM water, in PySCF, 7 runs (16 to 19 atoms): 194 to 445 s each on 16 vCPUs (AMD EPYC, Intel Xeon).", "a search of outer waters by a learned potential (OrbMol-v2, with a cheap continuum), 5 runs (39 to 55 atoms): 526 to 760 s each on 32 vCPUs (AMD EPYC, Intel Xeon).", "relaxation with outer waters by B3LYP-D4 in C-PCM water, in PySCF, 5 runs (39 to 55 atoms): 289 to 1,340 s each on 16 vCPUs (AMD EPYC, Intel Xeon).", "vibrations with outer waters by B3LYP-D4 in C-PCM water, in PySCF, 9 runs (39 to 55 atoms): 663 to 2,894 s each on 32 vCPUs (AMD EPYC, Intel Xeon).", "def2-TZVPD single points in PySCF, in three functionals in SMD water (55 atoms): 1,370 s on 16 vCPUs (AMD EPYC).", "def2-TZVPD single points in PySCF, in three functionals in SMD water, 3 runs (39 atoms): 1,070 to 1,214 s each on 8 vCPUs (AMD EPYC).", "def2-TZVPD single points in PySCF, in three functionals in SMD water (55 atoms): 998 s on 32 vCPUs (Intel Xeon)."]}